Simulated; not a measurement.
{"formula": "ScGe2TaO8", "space_group": "I-4m2", "property": "elastic stiffness", "method": {"name": "r²SCAN, from the stresses under strains of about 1% with the atoms relaxed, at 0 K", "program": "dft", "known_error": "In our tests of r²SCAN on semiconductors and insulators without moments, the bulk modulus was typically 6% from the measured one (167 crystals), and the shear modulus 4%, mostly too high (57)."}, "notes": ["The constants are the independent ones, in Voigt's notation, with x along a and y in the plane of a and b.", "The first three moduli are a polycrystal's, as Hill's means of Reuss's and Voigt's bounds, and they give the sound speeds and the Debye temperature. The hydrostatic bulk modulus is a single crystal's, in the limit of zero pressure. The minimum conductivity is Cahill's estimate of what vibrations alone would carry in the same solid fully disordered, at high temperature, and isn't the crystal's.", "An elastically stable crystal can still have unstable vibrations.", "The values leave out spin–orbit coupling.", "The remaining notes are on the crystal's structure and ground state.", "In a wide-gap oxide of Ti, V, Nb, Ta, Mo or W, the gap in r²SCAN is typically 0 to 15% below the measured edge of absorption, by our tests."], "values": {"bulk_modulus_GPa": 222, "shear_modulus_GPa": 94.5, "young_modulus_GPa": 248, "poisson_ratio": 0.31, "elastically_stable": true, "elastic_constants_GPa": {"C11": 382, "C12": 93.5, "C13": 149, "C33": 475, "C44": 92.4, "C66": 45.6}, "density_g_per_cm3": 6.18, "hydrostatic_bulk_modulus_GPa": 219, "bulk_modulus_bounds_GPa": [219, 225], "shear_modulus_bounds_GPa": [86.3, 103], "universal_anisotropy_index": 0.97, "bulk_over_shear_modulus": 2.35, "young_moduli_along_x_y_z_GPa": [329, 329, 381], "linear_compressibilities_along_x_y_z_per_TPa": [1.79, 1.79, 0.98], "longitudinal_sound_speed_km_per_s": 7.5, "transverse_sound_speed_km_per_s": 3.91, "mean_sound_speed_km_per_s": 4.37, "debye_temperature_K": 583, "minimum_lattice_thermal_conductivity_W_per_m_K": 1.7}, "structure": {"cell": {"a": 6.572, "c": 6.209}, "sites": [["Sc", "2a", 0, 0, 0], ["Ge", "2b", 0, 0, 0.5], ["Ge", "2c", 0, 0.5, 0.25], ["Ta", "2d", 0, 0.5, 0.75], ["O", "8i", 0.1965, 0, 0.3125], ["O", "8i", 0.3163, 0, 0.9526]], "relaxed_in": "r²SCAN", "starting_structure": "a calculated one from the Alexandria database"}, "ground_state": {"method": "r²SCAN", "program": "dft", "energy_above_hull_meV_per_atom": 76, "magnetic_order": "none"}, "run_times": {"this_property": ["r²SCAN relaxation in a fixed cell for the elastic constants, 4 runs (12 atoms, 192 k-points): from 8 s (4 steps) to 21 s (6 steps) on 16 vCPUs (AMD EPYC), summing to 54 s.", "r²SCAN relaxation in a fixed cell for the elastic constants (12 atoms, 192 k-points, 2 steps): 14 s on 4 vCPUs (AMD EPYC).", "Together these used 15 vCPU-minutes."]}}